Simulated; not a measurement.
{"formula": "(NH4)2OsBr6", "space_group": "I4/mmm", "property": "effective masses", "method": {"name": "r²SCAN+rVV10 without spin–orbit coupling or phonons, as the bare bands' conductivity masses, averaged over each edge's carriers at 300 K", "program": "The DFT code and BoltzTraP2 26.3.1", "known_error": "We have no test on magnets or on crystals of molecules or on bands as narrow as its electrons', whose masses depend strongly on the functional, and whose real carriers often hop as small polarons."}, "notes": ["A carrier's mass is the harmonic mean over directions.", "The distance to the next band is the least at one k-point, among the states within 0.1 eV of the edge.", "The moments are held in their order, which a real crystal may have lost at 300 K. Another order, even of nearly the same energy, can halve or double a heavy mass.", "Values are capped at 50 mₑ. A heavier mass is only rough, and the interpolation's noise can make it far too light.", "The remaining notes are on the crystal's structure and ground state.", "Without a U, the gap in r²SCAN+rVV10 of a compound with moments on an open d shell can be several times too narrow.", "With spin–orbit coupling a gap in r²SCAN+rVV10 is usually too narrow, so it needn't be nearer the real one than the gap without.", "The magnetic orders were compared without spin–orbit coupling, which is strong on Os, and can change which is lowest.", "r²SCAN+rVV10 can choose the wrong magnetic order, or give one to a crystal that really has none."], "caution": "Some of these results are doubtful; see the notes after them.", "values": {"electron_mass_mₑ": 4.8, "electron_masses_by_direction_mₑ": {"in the ab plane": 6.3, "along c": 3.2}, "electron_density_of_states_mass_mₑ": 5.9, "effective_density_of_conduction_states_at_300_K_per_cm3": 3.6e+20, "distance_to_the_next_conduction_band_of_its_spin_eV": 0.0, "hole_mass_mₑ": 2.0, "hole_masses_by_direction_mₑ": {"in the ab plane": 1.3, "along c": "over 50"}, "hole_density_of_states_mass_mₑ": 3.1, "effective_density_of_valence_states_at_300_K_per_cm3": 1.4e+20, "distance_to_the_next_valence_band_of_its_spin_eV": 0.43}, "structure": {"cell": {"a": 7.435, "c": 9.803}, "sites": [["N", "4d", 0, 0.5, 0.25], ["H", "16n", 0, 0.3878, 0.3109], ["Os", "2a", 0, 0, 0], ["Br", "4e", 0, 0, 0.2507], ["Br", "8h", 0.2383, 0.2383, 0]], "relaxed_in": "r²SCAN+rVV10", "starting_structure": "a calculated one, made by putting other elements into a structure from the Materials Project or the Crystallography Open Database and relaxing it with the learned potential PET-OMat"}, "ground_state": {"method": "r²SCAN+rVV10", "program": "dft", "energy_above_hull_meV_per_atom": 0, "magnetic_order": "antiferromagnetic", "kind_of_order_is_decided_in_this_method": false}, "notes_on_the_results": {"notes": ["Spin–orbit coupling, which is left out, takes much of r²SCAN+rVV10's gap, so the real masses may be far from these, and even several times lighter.", "Holes: 1.30 mₑ in the ab plane and 13000 along c, with a harmonic mean of 1.95. Their density-of-states mass, with all bands and valleys, is 3.08 mₑ. At the edge's own wavevector, the next band of its spin lies 0.43 eV lower. Among the states within 0.1 eV of the edge, that vertical distance is no smaller.", "The gap of these bands, 0.25 eV, is well under HSE06's, 1.33, so their edges may be other states than the real ones, or have other shapes.", "The magnetic cell is twice as large as the crystal's primitive cell. That folds the bands, so the next band can be the same one, brought from another wavevector.", "The remaining notes are on the crystal's structure and ground state.", "The crystal's relaxation began in space group Fm-3m with 17 atoms in the primitive cell, and didn't keep that symmetry.", "The magnetic order is undecided, since the states that were compared may fill their orbitals differently.", "Against the structure on which the magnetic orders were first compared, the lowest one's relaxation strains the crystal by up to 4.4% and shifts atoms by up to 0.08 Å."]}, "run_times": {"this_property": ["r²SCAN+rVV10 single point with band energies, 5 runs (34 atoms, 72 k-points, spin-polarised): from 17 s (bands at 18 k-points) to 2.4 min (bands at 320 k-points) on 16 vCPUs (Intel Xeon), summing to 5.8 min.", "BoltzTraP2, band interpolation and Boltzmann transport (34 atoms, 8 bands, 181 irreducible k-points): 3 s on 4 vCPUs (Intel Xeon).", "Together these used 92 vCPU-minutes."]}}